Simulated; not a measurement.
{"formula": "VMoIr2", "space_group": "P4/mmm", "property": "plasma frequency and Fermi velocity", "method": {"name": "r²SCAN", "program": "The DFT code and BoltzTraP2 26.3.1", "known_error": "In our tests on 28 metals, its plasma frequencies missed the measured ones by 13% in the median and were mostly too high, most of all in the magnets Fe and FeSn, at 1.7 and 2.6 times the measured."}, "notes": ["BoltzTraP2 interpolated the bands from 320 irreducible k-points. The sums over the Fermi surface are at 300 K, without spin–orbit coupling. The plasma frequency is Drude's, unscreened. All electrons are taken to have one mean free path λ, which isn't calculated. Correlations that make electrons heavier are left out."], "values": {"plasma_frequency_eV": 7.19, "rms_fermi_velocity_1e5_m_per_s": 5.89, "resistivity_times_mean_free_path_1e-16_ohm_m2": 6.1, "lowest_plasma_frequency_eV": 6.89, "highest_plasma_frequency_eV": 7.34, "resistivity_times_mean_free_path_along_best_axis_1e-16_ohm_m2": 5.69, "resistivity_times_mean_free_path_along_worst_axis_1e-16_ohm_m2": 7.14}, "structure": {"cell": {"a": 3.865, "c": 3.806}, "sites": [["V", "1a", 0, 0, 0], ["Mo", "1c", 0.5, 0.5, 0], ["Ir", "2e", 0, 0.5, 0.5]], "relaxed_in": "r²SCAN", "starting_structure": "a calculated one from the Alexandria database"}, "ground_state": {"method": "r²SCAN", "program": "dft", "energy_above_hull_meV_per_atom": 53, "magnetic_order": "none"}, "notes_on_the_results": {"notes": ["The plasma frequency is 7.34 eV in the ab plane and 6.89 along c, with a root mean square of 7.19. On their own k-mesh, these sums have 0.81 states per eV and atom at the Fermi level.", "The resistivity times λ is 5.69 × 10⁻¹⁶ Ω m² in the ab plane and 7.14 along c, with a harmonic mean of 6.10."]}, "run_times": {"this_property": ["r²SCAN single point with band energies, 3 runs (4 atoms, 700 k-points): from 9 s (bands at 135 k-points) to 12 s (bands at 320 k-points) on 4 vCPUs (AMD EPYC), summing to 32 s.", "BoltzTraP2, band interpolation and Boltzmann transport, 2 runs (4 atoms): 22 s (6 bands, 135 irreducible k-points) and 22 s (7 bands, 320 irreducible k-points) on 4 vCPUs (AMD EPYC).", "Together these used 5.1 vCPU-minutes."]}}